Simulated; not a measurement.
{"formula": "Li8NpTe6", "space_group": "R-3", "property": "band gap", "method": {"name": "HSE06, without phonons or spin–orbit coupling", "program": "dft", "known_error": "We have no test on such magnets, and in our tests on four magnetic dioxides of actinides HSE06 missed the measured gap by 0.3 eV on average."}, "notes": ["Whether the gap is direct is judged in the zone of the magnetic cell, which is twice as large as the crystal's primitive cell and folds its bands.", "Spin–orbit coupling, which is left out, splits a partly filled f shell, and may change this gap markedly.", "The remaining notes are on the crystal's structure and ground state.", "A partly filled 5f shell has several states in r²SCAN, and a calculation can end in one that is up to 0.1 eV per atom above the lowest, with another gap and another ranking of the magnetic orders.", "The ground state's moments on neptunium are the spins alone, without the orbital moments that spin–orbit coupling brings. The real moments on neptunium, and their order, may be quite different, or they may vanish.", "r²SCAN+rVV10 can choose the wrong magnetic order, or give one to a crystal that really has none."], "caution": "The crystal's structure or ground state is in some doubt; see the notes after the results.", "values": {"band_gap_eV": 1.64, "gap_type": "indirect", "least_direct_gap_eV": 1.74, "band_gap_with_spin_orbit_eV": null}, "structure": {"cell": {"a": 7.734, "c": 21.604}, "sites": [["Li", "6c", 0, 0, 0.3343], ["Li", "18f", 0.0043, 0.3277, 0.2096], ["Np", "3a", 0, 0, 0], ["Te", "18f", 0.0041, 0.3288, 0.0794]], "relaxed_in": "r²SCAN+rVV10", "starting_structure": "a calculated one from the Alexandria database"}, "ground_state": {"method": "r²SCAN+rVV10", "program": "dft", "energy_above_hull_meV_per_atom": 43, "band_gap_eV": 1.09, "band_gap_with_spin_orbit_eV": 0.89, "magnetic_order": "antiferromagnetic"}, "notes_on_the_results": {"notes": ["HSE06 with spin–orbit coupling isn't set up here for magnets. The change that the coupling makes in r²SCAN+rVV10 would leave a gap of 1.44 eV, but what it does to this partly filled shell there needn't hold in HSE06.", "The remaining notes are on the crystal's structure and ground state.", "The ground state's band edges weren't searched for again with spin–orbit coupling, so its gap with that may be too wide."]}, "run_times": {"this_property": ["HSE06 single point with band energies, 2 runs (30 atoms, 12 k-points, bands at 7 k-points, spin-polarised): 22 to 58 min each on 32 vCPUs (Intel Xeon).", "PBEsol+U single point (30 atoms, 6 k-points, spin-polarised): 4.6 min on 16 vCPUs (Intel Xeon).", "PBEsol+U single point (30 atoms, 6 k-points, spin-polarised): 61 s on 4 vCPUs (Intel Xeon).", "PBEsol+U search for the lowest filling of the orbitals (30 atoms, 6 k-points, spin-polarised, light settings): 18 min on 4 vCPUs (Intel Xeon).", "Together these used 45 vCPU-hours."]}}